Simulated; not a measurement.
{"formula": "FeCl2", "space_group": "R-3m", "property": "a calculation that gave no result", "of": "relaxed structure and ground state", "method": {"name": "r²SCAN-L", "program": "VASP 6.6.1", "in_general": "The crystal is relaxed with density functional theory in VASP, a plane-wave PAW code, using r²SCAN-L, a meta-GGA functional that takes the density's Laplacian in place of the orbitals' kinetic energy, with spin. DFT starts from a learned potential's guess (PET-MAD or PET-OMat) where that lies near the starting structure, and from the starting structure too where the guess goes far. A few collinear magnetic orders are tried wherever a moment survives, and the relaxation keeps the starting symmetry unless such an order lowers it. All this is at 0 K, for perfectly ordered crystals, without zero-point energy, spin–orbit coupling, a Hubbard U or long-range dispersion forces. VASP gives the energies, forces and stresses, and our own optimiser moves the atoms and the cell, with the stress corrected for the finite cutoff. With moments it converges badly in VASP at these settings. In our tests on 16 small magnets a tenth of its runs failed, and only four crystals had a result after four or more hours on 16 CPUs. Four elements that it doesn't take here converged in it to energies that seem too low by over 0.1 eV per atom, and a compound could do the same."}, "notes": ["Its times may leave out other runs that it had begun."], "structure": {"relaxed_in": null, "starting_structure": "a calculated one from the Materials Project", "before_relaxation": {"space_group": "R-3m", "cell": {"a": 3.526, "c": 18.275}, "sites": [["Fe", "3a", 0, 0, 0], ["Cl", "6c", 0, 0, 0.2579]]}}, "notes_on_the_results": {"notes": ["The electrons settled in another state when the bands were calculated."]}, "run_times": {"this_calculation": ["VASP, r²SCAN-L single point, 12 runs (light settings): from 40 s (3 atoms, 242 k-points) to 14 min (6 atoms, 128 k-points, spin-polarised) on 4 vCPUs, summing to 73 min.", "VASP, r²SCAN-L single point, 10 runs (spin-polarised): from 4.7 min (12 atoms, 64 k-points, light settings) to 63 min (12 atoms, 72 k-points) on 16 vCPUs (AMD EPYC), summing to 2.6 h.", "The learned potential PET-OMat, finite-difference Hessian to precondition DFT's relaxation, 8 runs: from 7 s (3 atoms) to 11 s (6 atoms) on 4 vCPUs (AMD EPYC), summing to 80 s.", "VASP, r²SCAN-L relaxation, 6 runs (spin-polarised): from 11 min (3 atoms, 338 k-points, 2 steps) to 2.3 h (12 atoms, 48 k-points, 10 steps) on 16 vCPUs (AMD EPYC), summing to 5.4 h.", "VASP, r²SCAN-L relaxation (12 atoms, 80 k-points, spin-polarised, 14 steps): 4.3 h on 32 vCPUs (AMD EPYC).", "VASP, r²SCAN-L relaxation, with its SCF unconverged, 2 runs (12 atoms, 40 k-points, spin-polarised): 63 to 70 min each on 16 vCPUs (AMD EPYC).", "VASP, check of an input that wasn't run, unfinished, 2 runs: 2 to 3 s each on 16 vCPUs (AMD EPYC).", "VASP, r²SCAN-L single point with band energies, 3 runs (6 atoms, 256 k-points, bands at 312 k-points, spin-polarised): 11 to 20 min each on 16 vCPUs (AMD EPYC), summing to 42 min.", "Together these used 320 vCPU-hours."]}}